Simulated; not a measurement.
{"material": "amorphous SiO₂/largely crystalline HfO₂ with an oxide layer of Tl", "family": "dipole layers between amorphous silica and largely crystalline hafnia", "design": {"dopant": "Tl", "codopant": null, "share": 50}, "added_cations_1e14_per_cm2": {"Tl": 7.26}, "method": "Learned potentials made this structure. NEP89 quenched the two films, and PET-MAD relaxed them, and then, with every mass set to 25 u, melted the middle of the stack at 5000 K, held it at 3200 K for 4.5 ps, cooled it to 1400 K in 9 ps and then to 100 K, and relaxed it. r²SCAN at 500 eV (PAW, Γ point, dipole correction) then relaxed it for up to 12 steps, towards 0.12 eV/Å. Atoms tagged 0 stayed where the potentials put them, and those tagged 2 moved as one body. The undoped stacks' and crystalline oxides' values were calculated beforehand in the DFT code, with the same PAW files. A threshold shift is the vacuum step of a blank, which is the same stack with a layer of HfO₂, less this stack's.", "check_against_measurements": "This method missed its check: for six elements, differences between mean shifts were 0.32 V off, where 0.25 was allowed and predicting no change gives 0.44. That supports a large change's direction, and not its size. The other quantities are unchecked. No measured shift was compared for Tl.", "limits": "There is no silicon channel, gate metal or fixed charge, and the layer was put at the interface by hand. The potentials have no explicit long-range electrostatics. PET-MAD's energies favour large dipoles more than r²SCAN's do, so it probably exaggerates differences between layers. The slab's free faces can set its gap. The melt's height is fixed by an assumed volume for each oxide, which the added thickness mostly repeats.", "note": "This is one small glass. Its step scatters from glass to glass by 0.6 to 1.2 V, depending on the layer, so only the mean of many is a prediction. A state's shares are as the DFT code divides it among the atoms, and another division would give other shares.", "zero_of_the_shifts": "The blank only adds HfO₂ to HfO₂, which should shift nothing, yet its vacuum step lies 0.26 ± 0.05 V from that of the stack with no layer, for an unknown cause. So the zero of these shifts is unsure by about that much, and those from the blank were mostly more negative than the measured ones.", "threshold_shift_of_all_cells_V": {"mean": -1.111, "standard_error": 0.082, "cells": 122, "mean_from_the_stack_with_no_layer": -0.859}, "r2SCAN": {"vacuum_step_hafnia_less_silica_eV": -1.176, "slab_gap_eV": 2.915, "highest_filled_state_shares": {"Si": 0.01, "O": 0.61, "Hf": 0.03, "Tl": 0.35}, "lowest_empty_state_shares": {"Si": 0.0, "O": 0.26, "Hf": 0.04, "Tl": 0.69}, "threshold_shift_V": -0.665, "largest_force_left_eV_per_angstrom": 0.099, "dopants": {"Tl": {"effective_coordination_number": 2.92, "oxygen_bond_angstrom": 2.561, "share_of_its_oxygens_on_Si": 0.48, "share_of_its_oxygens_on_Hf": 0.57}}, "Si_O_Si_bridges": 47, "oxygens_on_one_Si": 3, "O_O_bonds": 0}, "structure_from_the_learned_potentials": {"cell_angstrom": [10.5, 10.5, 29.0], "elements": "Si O O O O Si Si O O O Si O Si O O Si Si O Si Si O O O O O O O Si O O Si O O O O O O O Si O Si Si O O Si O Si O O O O Si O O O O Si O O O Si O O Si O O Si O O Si Si Si O O O O Hf O O Hf Hf O O O O O Hf O O O O O Hf O O O Hf O O O O O O Hf O O Hf Hf Hf O O O O O Hf O O Hf Hf Hf O O Hf O O Hf O O O O Hf Hf O O Hf O Hf O Hf Hf O Hf Hf O Tl Tl Tl Tl O Tl Tl O Tl Tl O O", "tags": "111110100100100011010101010011010011110010011010100100100001111001011011112111211211121112121122212211112122121221111112222221212122112222122222111111111111", "positions_angstrom": [[8.777, 2.627, 13.55], [6.928, 9.055, 12.017], [3.674, 9.91, 11.008], [9.644, 9.84, 12.014], [8.923, 7.591, 12.928], [1.683, 9.349, 5.799], [9.162, 6.887, 9.491], [3.358, 4.165, 8.395], [4.925, 0.256, 5.557], [8.591, 8.205, 10.215], [9.61, 0.079, 5.983], [5.833, 0.377, 8.023], [4.559, 4.034, 12.482], [0.012, 7.313, 8.675], [5.95, 8.423, 5.227], [5.747, 9.278, 8.293], [8.603, 2.082, 9.84], [2.992, 3.772, 12.078], [7.364, 8.308, 6.071], [6.408, 1.639, 12.001], [2.105, 6.207, 7.642], [0.463, 4.522, 12.283], [8.967, 1.576, 5.805], [9.899, 1.865, 12.647], [4.511, 8.769, 7.348], [5.696, 9.001, 9.841], [7.072, 8.589, 7.655], [4.584, 9.181, 5.754], [9.869, 1.108, 10.114], [4.776, 4.157, 14.055], [1.116, 0.447, 8.104], [5.477, 2.927, 11.789], [8.209, 4.13, 6.496], [3.106, 8.949, 5.076], [2.538, 6.32, 12.098], [5.006, 5.451, 11.802], [7.348, 1.508, 10.691], [5.448, 0.37, 12.214], [8.014, 2.541, 6.728], [8.266, 6.064, 8.396], [8.459, 8.643, 11.796], [0.682, 6.831, 7.271], [0.907, 7.991, 6.192], [1.522, 0.776, 11.751], [5.318, 9.384, 11.384], [1.533, 2.036, 8.089], [10.39, 0.727, 11.605], [8.243, 2.182, 8.299], [1.596, 4.972, 10.054], [2.145, 10.183, 7.111], [6.48, 2.259, 6.32], [2.616, 0.471, 10.513], [10.131, 0.107, 7.541], [10.202, 5.732, 6.615], [7.343, 1.861, 13.319], [7.892, 6.78, 5.902], [8.597, 5.654, 6.846], [3.987, 2.076, 7.129], [8.492, 9.428, 5.664], [9.409, 5.94, 10.789], [1.886, 4.87, 11.65], [3.7, 6.497, 9.778], [9.104, 3.513, 10.381], [5.31, 1.259, 6.761], [0.48, 10.253, 5.105], [3.321, 1.782, 9.779], [3.064, 2.584, 8.327], [1.538, 10.279, 9.504], [4.664, 7.971, 12.026], [2.675, 5.5, 8.962], [4.004, 6.665, 11.383], [9.5, 4.539, 11.548], [3.591, 0.253, 20.256], [5.229, 5.581, 18.246], [1.812, 9.359, 22.11], [8.796, 0.261, 18.312], [7.057, 9.409, 18.746], [7.079, 7.997, 20.131], [8.81, 9.359, 22.109], [3.58, 9.425, 18.704], [1.724, 6.832, 19.792], [3.562, 9.033, 23.923], [3.544, 8.02, 20.113], [10.474, 9.452, 16.275], [0.044, 7.995, 19.746], [1.808, 1.386, 21.909], [4.957, 3.291, 15.861], [0.048, 5.576, 20.312], [3.606, 5.501, 20.294], [5.311, 4.108, 22.109], [0.06, 2.594, 19.283], [8.812, 4.111, 22.112], [5.312, 6.889, 19.841], [7.298, 2.709, 19.437], [3.561, 1.34, 23.863], [0.06, 6.592, 23.873], [3.563, 10.472, 22.392], [6.982, 5.462, 20.222], [7.061, 6.591, 23.868], [1.812, 4.111, 22.107], [1.849, 0.294, 18.235], [7.026, 0.281, 20.276], [3.297, 2.728, 19.725], [5.292, 1.638, 19.684], [0.064, 3.781, 23.922], [8.661, 8.24, 18.156], [5.311, 7.887, 23.499], [0.06, 10.474, 22.393], [6.917, 4.376, 18.315], [7.06, 3.781, 23.924], [0.071, 0.178, 20.269], [0.06, 9.035, 23.922], [8.809, 1.387, 21.912], [5.32, 0.249, 18.304], [3.571, 4.356, 18.558], [1.942, 5.553, 18.262], [8.622, 5.419, 18.18], [8.919, 1.543, 19.816], [8.864, 6.721, 19.727], [8.81, 7.887, 23.5], [8.812, 6.638, 21.915], [3.562, 6.591, 23.871], [5.31, 2.636, 23.498], [5.309, 1.386, 21.912], [0.061, 1.341, 23.865], [1.679, 1.509, 19.809], [7.059, 9.032, 23.923], [5.315, 8.307, 18.264], [5.309, 6.634, 21.915], [4.898, 1.45, 15.386], [8.811, 2.636, 23.498], [1.81, 7.888, 23.503], [3.264, 4.036, 16.575], [6.81, 3.916, 16.342], [0.062, 5.226, 22.4], [5.312, 9.358, 22.107], [3.562, 5.225, 22.397], [7.062, 1.34, 23.869], [0.076, 9.425, 18.257], [7.062, 5.223, 22.397], [1.81, 6.638, 21.918], [1.811, 2.636, 23.495], [7.062, 10.474, 22.395], [3.561, 3.782, 23.923], [0.832, 1.149, 15.486], [7.356, 1.053, 15.986], [2.531, 6.586, 16.113], [8.457, 8.467, 15.615], [5.178, 3.007, 18.134], [6.979, 6.129, 13.877], [0.742, 8.149, 13.448], [9.183, 2.528, 15.072], [10.466, 4.163, 17.14], [3.786, 10.298, 14.27], [1.972, 8.267, 18.119], [8.571, 4.138, 12.853]]}, "structure_after_r2SCAN": {"cell_angstrom": [10.5, 10.5, 29.0], "elements": "Si O O O O Si Si O O O Si O Si O O Si Si O Si Si O O O O O O O Si O O Si O O O O O O O Si O Si Si O O Si O Si O O O O Si O O O O Si O O O Si O O Si O O Si O O Si Si Si O O O O Hf O O Hf Hf O O O O O Hf O O O O O Hf O O O Hf O O O O O O Hf O O Hf Hf Hf O O O O O Hf O O Hf Hf Hf O O Hf O O Hf O O O O Hf Hf O O Hf O Hf O Hf Hf O Hf Hf O Tl Tl Tl Tl O Tl Tl O Tl Tl O O", "tags": "111110100100100011010101010011010011110010011010100100100001111001011011112111211211121112121122212211112122121221111112222221212122112222122222111111111111", "positions_angstrom": [[8.7, 2.709, 13.569], [6.882, 9.06, 11.997], [3.629, 9.95, 11.03], [9.6, 9.882, 12.061], [8.865, 7.612, 12.891], [1.683, 9.349, 5.799], [9.143, 6.927, 9.479], [3.358, 4.165, 8.395], [4.925, 0.256, 5.557], [8.593, 8.268, 10.189], [9.61, 0.079, 5.983], [5.833, 0.377, 8.023], [4.431, 4.13, 12.617], [0.012, 7.313, 8.675], [5.95, 8.423, 5.227], [5.747, 9.278, 8.293], [8.546, 2.142, 9.856], [2.888, 3.83, 12.153], [7.364, 8.308, 6.071], [6.338, 1.707, 12.052], [2.105, 6.207, 7.642], [0.382, 4.599, 12.284], [8.967, 1.576, 5.805], [9.853, 1.915, 12.726], [4.511, 8.769, 7.348], [5.647, 9.029, 9.842], [7.072, 8.589, 7.655], [4.584, 9.181, 5.754], [9.768, 1.131, 10.177], [4.549, 4.391, 14.185], [1.116, 0.447, 8.104], [5.355, 2.97, 12.033], [8.209, 4.13, 6.496], [3.106, 8.949, 5.076], [2.452, 6.391, 12.075], [4.915, 5.482, 11.836], [7.234, 1.691, 10.7], [5.43, 0.398, 12.217], [8.014, 2.541, 6.728], [8.266, 6.064, 8.396], [8.422, 8.69, 11.773], [0.682, 6.831, 7.271], [0.907, 7.991, 6.192], [1.463, 0.84, 11.748], [5.26, 9.421, 11.389], [1.533, 2.036, 8.089], [10.328, 0.787, 11.66], [8.243, 2.182, 8.299], [1.581, 4.976, 10.047], [2.145, 10.183, 7.111], [6.48, 2.259, 6.32], [2.57, 0.508, 10.534], [10.131, 0.107, 7.541], [10.202, 5.732, 6.615], [7.31, 1.865, 13.35], [7.892, 6.78, 5.902], [8.597, 5.654, 6.846], [3.987, 2.076, 7.129], [8.492, 9.428, 5.664], [9.347, 5.996, 10.788], [1.813, 4.926, 11.656], [3.678, 6.515, 9.778], [9.103, 3.568, 10.349], [5.31, 1.259, 6.761], [0.48, 10.253, 5.105], [3.304, 1.8, 9.79], [3.064, 2.584, 8.327], [1.505, 10.302, 9.517], [4.614, 8.002, 12.028], [2.675, 5.5, 8.962], [3.938, 6.705, 11.386], [9.426, 4.595, 11.539], [2.898, 0.831, 20.5], [4.607, 6.136, 18.46], [1.127, 9.943, 22.35], [8.112, 0.83, 18.559], [6.367, 9.969, 18.991], [6.398, 8.567, 20.37], [8.125, 9.943, 22.348], [2.896, 9.981, 18.973], [1.05, 7.368, 19.999], [2.877, 9.617, 24.162], [2.872, 8.581, 20.371], [9.855, 10.0, 16.551], [-0.646, 8.553, 19.971], [1.122, 1.971, 22.148], [4.482, 3.713, 16.082], [-0.622, 6.148, 20.536], [2.942, 6.05, 20.494], [4.626, 4.692, 22.348], [-0.63, 3.16, 19.526], [8.127, 4.695, 22.352], [4.637, 7.439, 20.073], [6.624, 3.286, 19.759], [2.875, 1.924, 24.103], [-0.625, 7.176, 24.113], [2.877, 11.056, 22.632], [6.307, 6.031, 20.465], [6.376, 7.175, 24.108], [1.127, 4.695, 22.347], [1.155, 0.868, 18.482], [6.347, 0.843, 20.517], [2.604, 3.295, 19.902], [4.623, 2.191, 19.93], [-0.622, 4.365, 24.162], [7.959, 8.804, 18.357], [4.626, 8.471, 23.738], [-0.625, 11.058, 22.633], [6.285, 4.91, 18.581], [6.374, 4.365, 24.164], [-0.612, 0.749, 20.51], [-0.625, 9.619, 24.162], [8.124, 1.971, 22.152], [4.646, 0.801, 18.565], [2.938, 4.905, 18.736], [1.308, 6.101, 18.435], [7.964, 5.982, 18.425], [8.242, 2.112, 20.067], [8.184, 7.288, 19.96], [8.125, 8.471, 23.739], [8.127, 7.222, 22.154], [2.877, 7.175, 24.11], [4.625, 3.22, 23.738], [4.623, 1.97, 22.152], [-0.625, 1.925, 24.105], [0.993, 2.096, 20.053], [6.374, 9.616, 24.163], [4.623, 8.855, 18.505], [4.624, 7.218, 22.155], [4.426, 1.868, 15.653], [8.126, 3.22, 23.738], [1.125, 8.472, 23.742], [2.802, 4.625, 16.71], [6.337, 4.261, 16.648], [-0.624, 5.81, 22.639], [4.627, 9.942, 22.346], [2.877, 5.809, 22.637], [6.376, 1.924, 24.109], [-0.592, 10.005, 18.535], [6.376, 5.807, 22.636], [1.124, 7.222, 22.157], [1.126, 3.22, 23.734], [6.377, 11.058, 22.635], [2.876, 4.366, 24.162], [0.625, 1.372, 15.644], [7.078, 1.594, 16.156], [2.326, 7.137, 16.374], [8.006, 8.857, 15.835], [4.546, 3.555, 18.389], [6.836, 6.404, 13.795], [0.56, 8.165, 13.511], [9.048, 2.747, 15.11], [9.822, 4.721, 17.354], [3.745, 10.566, 14.462], [1.293, 8.832, 18.397], [8.465, 4.177, 12.804]]}, "run_times": ["melt and quench of 2 cells with the learned potential PET-MAD, 64 runs (156 atoms): 1,839 to 5,260 s each on 4 vCPUs (AMD EPYC, Intel Xeon).", "r²SCAN relaxation, 122 runs (156 atoms): 89 to 1,435 s each on 16 vCPUs (AMD EPYC, Intel Xeon).", "HSE06 single point, 4 runs (156 atoms): 441 to 870 s each on 16 vCPUs (AMD EPYC, Intel Xeon)."]}